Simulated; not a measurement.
{"formula": "Ti15NbO32", "space_group": "P-4m2", "property": "relaxed structure and formation energy", "method": {"name": "r²SCAN+U (U = 1.4 eV on Ti)", "program": "dft", "known_error": "On oxides and halides with a U in our tests, it missed measured formation enthalpies by 0.03 eV per atom and volumes by 1% on average. Its competing phases and elements may have used any of our builds. Put on one zero, their energies agreed within 0.13 meV per atom in nine of ten, but about one magnetic run in fifty ended in another state."}, "notes": ["A learned potential took the relaxation's first steps, and DFT finished it. No distortion of lower symmetry was looked for, except any that an order of spins or orbitals brings, so the crystal may be unstable against one.", "The hull is built from a list of measured and predicted phases of these elements, in the same method. Most of those were relaxed by a learned potential and then loosely by DFT, which in a few left the potential's cell as it was.", "The energies of the metals with a U, and of O₂, F₂ and Cl₂, each have a shift that is fitted to measured formation enthalpies.", "The states at the Fermi level are averaged over about 0.1 eV.", "A label such as Ti1 counts that element's sites, in the structure's order.", "The formation energy is relative to Ti's fitted energy, bcc Nb and O₂'s fitted energy.", "Our list of phases has no other structure of this formula, so none was compared.", "The relaxed crystal is itself among the listed phases, one from the Materials Project."], "caution": "Some of these results are doubtful; see the notes after them.", "values": {"formation_energy_eV_per_atom": -3.277, "energy_above_hull_meV_per_atom": 0, "band_gap_eV": 0.0, "states_at_fermi_level_per_eV_per_atom": 0.1, "unenhanced_sommerfeld_coefficient_mJ_per_K2_per_mol_of_atoms": 0.23, "density_g_per_cm3": 3.96, "volume_Å3_per_atom": 11.57, "magnetic_order": "none", "dimensions_of_bonding": 3, "is_polar": false, "nearest_neighbours_Å": {"Ti–O": 1.93, "Nb–O": 1.95}, "neighbours": {"Ti1, Ti2, Ti3, Ti4 and Ti5": "6 O at 1.93 to 2.04 Å", "Nb": "6 O (4 at 1.95 and 2 at 2.02 Å)", "O1, O3, O4, O5, O6, O8 and O9": "3 Ti at 1.93 to 2.02 Å", "O2": "2 Ti at 1.98 Å and 1 Nb at 2.02 Å", "O7": "2 Ti at 1.94 and 2.04 Å and 1 Nb at 1.95 Å"}, "shortest_distances_of_other_pairs_Å": {"Ti–Ti": 3.02, "Ti–Nb": 3.14}, "lowest_mixture_of_other_formulas": [{"formula": "TiO2", "space_group": "I4_1/amd", "share_of_atoms": 0.875, "formation_energy_eV_per_atom": -3.301, "structure_is_from": "the Materials Project"}, {"formula": "TiNbO4", "space_group": "C2/m", "share_of_atoms": 0.125, "formation_energy_eV_per_atom": -3.109, "structure_is_from": "Alexandria"}], "energy_above_that_mixture_meV_per_atom": 0}, "structure": {"cell": {"a": 7.601, "c": 9.61}, "sites": [["Ti", "1a", 0, 0, 0], ["Ti", "2g", 0, 0.5, 0.001], ["Ti", "4i", 0.2478, 0.2478, 0.5], ["Ti", "4j", 0.2494, 0, 0.7508], ["Ti", "4k", 0.2459, 0.5, 0.7429], ["Nb", "1b", 0.5, 0.5, 0], ["O", "2e", 0, 0, 0.207], ["O", "2f", 0.5, 0.5, 0.2097], ["O", "2g", 0, 0.5, 0.2062], ["O", "2g", 0, 0.5, 0.791], ["O", "4j", 0.2495, 0, 0.5426], ["O", "4j", 0.2504, 0, 0.9575], ["O", "4k", 0.249, 0.5, 0.9556], ["O", "4k", 0.2488, 0.5, 0.5418], ["O", "8l", 0.2496, 0.2499, 0.2933]], "relaxed_in": "r²SCAN+U (U = 1.4 eV on Ti)", "before_relaxation": {"source": "a calculated one from the Materials Project", "space_group": "P-4m2", "cell": {"a": 7.646, "c": 9.694}, "sites": [["Ti", "1a", 0, 0, 0], ["Ti", "2g", 0, 0.5, 0.0027], ["Ti", "4i", 0.2484, 0.2484, 0.5], ["Ti", "4j", 0.2492, 0, 0.7503], ["Ti", "4k", 0.2452, 0.5, 0.7436], ["Nb", "1b", 0.5, 0.5, 0], ["O", "2e", 0, 0, 0.2071], ["O", "2f", 0.5, 0.5, 0.2098], ["O", "2g", 0, 0.5, 0.2067], ["O", "2g", 0, 0.5, 0.7922], ["O", "4j", 0.2502, 0, 0.5429], ["O", "4j", 0.2502, 0, 0.957], ["O", "4k", 0.2474, 0.5, 0.9561], ["O", "4k", 0.2499, 0.5, 0.5429], ["O", "8l", 0.2499, 0.2502, 0.293]]}}, "notes_on_the_results": {"notes": ["Through their 6 O, Ti1, Ti3 and Ti4 each share edges with 4 Ti, and corners with 4 Ti (Ti–O–Ti 155 to 157°). Through its 6 O, Ti2 shares edges with 4 Ti, and corners with 2 Ti (Ti–O–Ti 156°) and 2 Nb. Through its 6 O, Ti5 shares edges with 3 Ti and 1 Nb, and corners with 4 Ti (Ti–O–Ti 152 to 157°). Through its 6 O, Nb shares edges with 4 Ti, and corners with 4 Ti.", "The TiO₂ in the mixture lies 8 meV per atom below its usual form, which is in space group P4_2/mnm (COD 9001681).", "No lower state came from starting with parallel or opposed spins.", "Occupations of the d shells' natural orbitals, out of 1 for each spin, with U = 1.4 eV on Ti: Ti1, 0.28 × 2, 0.20, 0.15 × 2 in both spins; Ti2, 0.29, 0.27, 0.21, 0.16, 0.15 in both spins; Ti3, 0.29, 0.28, 0.20, 0.16 × 2 in both spins; Ti4, 0.28 × 2, 0.20, 0.16, 0.15 in both spins. Other sites are left out.", "Its Fermi level lies about 0.4 eV above a gap of about 2.7 eV, with 1 electron between them for every 48 atoms. A functional without exact exchange, or a high symmetry, can spread out a carrier that the real crystal traps.", "The crystal comes out as a metal with its U, which suits insulators: a U favours moments, and an order of charges or orbitals that would open a gap can be missed."]}, "run_times": {"relaxation_and_ground_state": ["The learned potential PET-MAD, first guess at the structure, which DFT may not use (48 atoms): 10 s on 4 vCPUs (AMD EPYC).", "r²SCAN+U single point, 17 runs: from 13 s (48 atoms, 54 k-points, light settings) to 60 s (48 atoms, 54 k-points, spin-polarised, light settings) on 16 vCPUs (AMD EPYC), summing to 9.5 min.", "r²SCAN+U relaxation (48 atoms, 72 k-points, 5 steps): 34 s on 16 vCPUs (AMD EPYC).", "r²SCAN+U single point with band energies (48 atoms, 245 k-points, bands at 61 k-points): 86 s on 16 vCPUs (AMD EPYC).", "Together these used 3.1 vCPU-hours."]}}